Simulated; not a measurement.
{"material": "amorphous SiO₂/largely crystalline HfO₂ with an oxide layer of 50% Bi and 50% La", "family": "dipole layers between amorphous silica and largely crystalline hafnia", "design": {"dopant": "La", "codopant": "Bi", "share": 50}, "added_cations_1e14_per_cm2": {"Bi": 3.63, "La": 3.63}, "method": "Learned potentials made this structure. NEP89 quenched the two films, and PET-MAD relaxed them, and then, with every mass set to 25 u, melted the middle of the stack at 5000 K, held it at 3200 K for 4.5 ps, cooled it to 1400 K in 9 ps and then to 100 K, and relaxed it. r²SCAN at 500 eV (PAW, Γ point, dipole correction) then relaxed it for up to 12 steps, towards 0.12 eV/Å. Atoms tagged 0 stayed where the potentials put them, and those tagged 2 moved as one body. The undoped stacks' and crystalline oxides' values were calculated beforehand in the DFT code, with the same PAW files. A threshold shift is the vacuum step of a blank, which is the same stack with a layer of HfO₂, less this stack's.", "check_against_measurements": "This method missed its check: for six elements, differences between mean shifts were 0.32 V off, where 0.25 was allowed and predicting no change gives 0.44. That supports a large change's direction, and not its size. The other quantities are unchecked. No measured shift was compared for Bi.", "limits": "There is no silicon channel, gate metal or fixed charge, and the layer was put at the interface by hand. The potentials have no explicit long-range electrostatics. PET-MAD's energies favour large dipoles more than r²SCAN's do, so it probably exaggerates differences between layers. The slab's free faces can set its gap. The melt's height is fixed by an assumed volume for each oxide, which the added thickness mostly repeats.", "note": "This is one small glass. Its step scatters from glass to glass by 0.6 to 1.2 V, depending on the layer, so only the mean of many is a prediction. A state's shares are as the DFT code divides it among the atoms, and another division would give other shares.", "zero_of_the_shifts": "The blank only adds HfO₂ to HfO₂, which should shift nothing, yet its vacuum step lies 0.26 ± 0.05 V from that of the stack with no layer, for an unknown cause. So the zero of these shifts is unsure by about that much, and those from the blank were mostly more negative than the measured ones.", "threshold_shift_of_all_cells_V": {"mean": -0.727, "standard_error": 0.077, "cells": 128, "mean_from_the_stack_with_no_layer": -0.463}, "r2SCAN": {"vacuum_step_hafnia_less_silica_eV": 1.063, "slab_gap_eV": 2.799, "highest_filled_state_shares": {"Si": 0.0, "O": 0.95, "Hf": 0.04, "Bi": 0.0, "La": 0.0}, "lowest_empty_state_shares": {"Si": 0.34, "O": 0.63, "Hf": 0.0, "Bi": 0.02, "La": 0.0}, "threshold_shift_V": -2.536, "largest_force_left_eV_per_angstrom": 1.695, "dopants": {"Bi": {"effective_coordination_number": 3.47, "oxygen_bond_angstrom": 2.171, "share_of_its_oxygens_on_Si": 0.09, "share_of_its_oxygens_on_Hf": 0.55}, "La": {"effective_coordination_number": 6.04, "oxygen_bond_angstrom": 2.445, "share_of_its_oxygens_on_Si": 0.15, "share_of_its_oxygens_on_Hf": 0.65}}, "Si_O_Si_bridges": 46, "oxygens_on_one_Si": 4, "O_O_bonds": 0}, "structure_from_the_learned_potentials": {"cell_angstrom": [10.5, 10.5, 30.0], "elements": "Si Si O O O O O Si O O Si O O O Si O O O Si O O Si Si O O O O Si O O O O Si O Si O Si O Si O O O O O Si O Si Si Si O O Si Si O O O O O O Si O O O O O Si O Si Si O Si O O O O Hf O Hf Hf Hf O O O O O O Hf Hf Hf O O O Hf Hf Hf O O O O O Hf O O O O Hf Hf O O Hf O Hf O O O Hf Hf O O O Hf Hf O O Hf O Hf Hf O Hf O Hf O O O O O O O O O O O O Bi O Bi O O La O O La La O O Bi O O Bi O O La O", "tags": "00011101010000001100100100011011000111101101111110000000010110110001011022212212211211211212211211212222111122221212121212111122212211111111222211111111111111111111", "positions_angstrom": [[7.484, 8.54, 6.397], [7.099, 0.85, 6.386], [1.597, 6.34, 6.055], [5.775, 0.47, 12.335], [5.499, 4.523, 12.22], [8.373, 0.104, 11.66], [4.735, 9.194, 9.064], [1.665, 8.818, 11.857], [6.748, 2.186, 5.52], [0.384, 0.715, 11.093], [2.865, 2.581, 6.522], [6.34, 3.605, 7.63], [8.898, 7.745, 6.444], [1.711, 3.65, 6.086], [1.023, 4.974, 6.697], [5.766, 0.5, 7.286], [2.866, 4.87, 12.531], [0.81, 5.227, 16.253], [5.43, 6.338, 6.161], [4.28, 2.982, 5.882], [7.052, 2.481, 11.227], [6.027, 9.98, 8.536], [9.657, 0.68, 8.216], [9.842, 2.974, 11.631], [5.428, 6.012, 7.776], [2.886, 7.628, 8.012], [1.308, 4.886, 8.299], [4.03, 3.92, 11.928], [1.663, 6.059, 10.48], [9.919, 5.189, 6.505], [6.596, 0.319, 9.786], [0.248, 5.318, 12.606], [6.574, 5.019, 8.413], [10.076, 2.051, 9.01], [5.82, 3.424, 6.089], [1.55, 3.005, 10.337], [6.929, 0.837, 11.276], [6.229, 2.157, 14.279], [1.689, 5.905, 12.13], [6.456, 7.503, 5.731], [4.037, 2.45, 12.548], [9.79, 5.083, 10.183], [7.07, 8.876, 7.946], [1.964, 7.381, 12.632], [6.827, 4.077, 11.407], [6.613, 4.777, 9.971], [9.613, 4.567, 11.744], [5.022, 1.428, 13.487], [9.738, 10.064, 10.917], [3.097, 2.569, 8.122], [2.08, 8.963, 5.926], [1.762, 10.338, 6.756], [2.645, 7.499, 6.407], [8.332, 1.097, 7.406], [2.472, 10.2, 8.2], [7.482, 9.965, 5.586], [10.321, 6.966, 8.456], [2.493, 8.811, 10.418], [4.007, 6.961, 5.718], [0.474, 5.86, 9.438], [4.086, 0.719, 14.58], [2.395, 1.121, 6.002], [9.431, 10.008, 9.315], [3.841, 4.012, 10.242], [0.201, 0.15, 7.086], [9.241, 6.435, 7.334], [7.943, 5.784, 8.026], [0.169, 2.177, 10.517], [3.154, 8.936, 8.934], [0.017, 8.75, 11.44], [2.64, 3.517, 9.325], [5.884, 4.93, 5.433], [5.646, 4.169, 22.55], [5.648, 7.67, 22.544], [8.174, 0.676, 22.744], [0.133, 7.66, 20.363], [8.171, 7.674, 22.741], [4.39, 0.67, 24.128], [5.399, 0.717, 20.465], [9.639, 4.172, 24.139], [2.92, 7.666, 22.735], [1.491, 0.691, 18.915], [9.476, 2.43, 20.747], [0.399, 0.682, 22.546], [7.828, 2.48, 16.824], [9.578, 9.412, 20.435], [4.391, 4.168, 24.133], [8.013, 2.475, 19.238], [2.838, 9.575, 19.109], [5.68, 2.422, 24.507], [9.478, 5.92, 20.583], [0.395, 4.17, 22.556], [9.64, 7.673, 24.128], [8.023, 5.847, 19.078], [0.113, 4.176, 20.479], [3.24, 2.416, 24.562], [1.584, 9.284, 20.768], [9.311, 0.975, 18.702], [0.431, 9.424, 24.49], [9.317, 7.497, 18.635], [1.808, 9.42, 23.023], [0.397, 7.668, 22.546], [2.924, 0.673, 22.737], [3.241, 9.418, 24.548], [1.537, 5.935, 20.874], [0.064, 0.68, 20.369], [5.391, 4.193, 20.455], [6.806, 5.948, 20.886], [8.49, 5.928, 24.561], [9.643, 0.674, 24.131], [5.65, 0.68, 22.548], [1.804, 2.42, 23.036], [3.385, 5.94, 17.155], [5.679, 9.421, 24.495], [4.259, 2.41, 20.741], [7.056, 5.922, 23.033], [2.779, 2.466, 19.246], [8.171, 4.173, 22.753], [1.43, 4.164, 18.93], [3.241, 5.923, 24.559], [5.45, 7.695, 20.439], [7.058, 9.424, 23.031], [1.52, 2.443, 20.885], [2.617, 2.606, 17.051], [0.006, 6.859, 17.01], [6.798, 2.459, 20.932], [4.388, 7.667, 24.123], [1.803, 5.917, 23.035], [8.492, 9.423, 24.559], [2.855, 5.869, 19.157], [0.43, 5.924, 24.507], [7.056, 2.424, 23.038], [4.004, 0.784, 18.828], [9.044, 3.354, 14.687], [1.327, 7.383, 18.642], [3.977, 7.754, 18.887], [4.28, 5.974, 20.645], [5.247, 3.652, 16.42], [6.752, 9.415, 20.804], [0.065, 1.179, 15.613], [8.492, 2.422, 24.567], [5.679, 5.921, 24.5], [0.432, 2.42, 24.51], [2.92, 4.169, 22.75], [4.877, 7.965, 16.884], [3.254, 9.432, 16.992], [8.537, 1.372, 14.975], [6.241, 9.63, 16.869], [1.966, 9.909, 12.938], [5.186, 1.27, 16.724], [8.528, 5.755, 16.953], [6.758, 4.186, 18.938], [0.114, 3.195, 16.902], [7.958, 9.494, 18.593], [9.312, 4.073, 18.826], [6.589, 1.004, 18.854], [7.302, 4.344, 15.705], [6.576, 7.378, 18.734], [0.277, 8.375, 15.893], [3.316, 4.303, 15.905], [3.955, 4.123, 19.007], [4.256, 9.494, 20.583], [1.732, 10.116, 15.235], [8.079, 4.797, 12.157]]}, "structure_after_r2SCAN": {"cell_angstrom": [10.5, 10.5, 30.0], "elements": "Si Si O O O O O Si O O Si O O O Si O O O Si O O Si Si O O O O Si O O O O Si O Si O Si O Si O O O O O Si O Si Si Si O O Si Si O O O O O O Si O O O O O Si O Si Si O Si O O O O Hf O Hf Hf Hf O O O O O O Hf Hf Hf O O O Hf Hf Hf O O O O O Hf O O O O Hf Hf O O Hf O Hf O O O Hf Hf O O O Hf Hf O O Hf O Hf Hf O Hf O Hf O O O O O O O O O O O O Bi O Bi O O La O O La La O O Bi O O Bi O O La O", "tags": "00011101010000001100100100011011000111101101111110000000010110110001011022212212211211211212211211212222111122221212121212111122212211111111222211111111111111111111", "positions_angstrom": [[7.484, 8.54, 6.397], [7.099, 0.85, 6.386], [1.597, 6.34, 6.055], [5.838, 0.541, 12.22], [5.433, 4.658, 12.135], [8.435, 0.203, 11.62], [4.735, 9.194, 9.064], [1.761, 8.914, 11.857], [6.748, 2.186, 5.52], [0.439, 0.795, 11.082], [2.865, 2.581, 6.522], [6.34, 3.605, 7.63], [8.898, 7.745, 6.444], [1.711, 3.65, 6.086], [1.023, 4.974, 6.697], [5.766, 0.5, 7.286], [2.821, 4.917, 12.432], [1.232, 5.971, 15.822], [5.43, 6.338, 6.161], [4.28, 2.982, 5.882], [7.081, 2.57, 11.113], [6.027, 9.98, 8.536], [9.657, 0.68, 8.216], [9.828, 3.004, 11.62], [5.428, 6.012, 7.776], [2.886, 7.628, 8.012], [1.308, 4.886, 8.299], [3.995, 4.06, 11.728], [1.663, 6.2, 10.432], [9.919, 5.189, 6.505], [6.666, 0.336, 9.73], [0.273, 5.572, 12.57], [6.574, 5.019, 8.413], [10.076, 2.051, 9.01], [5.82, 3.424, 6.089], [1.55, 3.083, 10.288], [7.009, 0.928, 11.191], [6.34, 2.541, 13.855], [1.713, 6.045, 12.082], [6.456, 7.503, 5.731], [4.083, 2.521, 12.182], [9.82, 5.066, 10.32], [7.07, 8.876, 7.946], [2.1, 7.491, 12.612], [6.786, 4.158, 11.382], [6.514, 4.824, 9.946], [9.583, 4.591, 12.049], [5.156, 1.694, 13.192], [9.812, 10.134, 10.927], [3.097, 2.569, 8.122], [2.08, 8.963, 5.926], [1.762, 10.338, 6.756], [2.645, 7.499, 6.407], [8.332, 1.097, 7.406], [2.472, 10.2, 8.2], [7.482, 9.965, 5.586], [10.321, 6.966, 8.456], [2.507, 8.839, 10.395], [4.007, 6.961, 5.718], [0.41, 5.87, 9.512], [4.308, 1.103, 14.409], [2.395, 1.121, 6.002], [9.492, 10.009, 9.325], [3.763, 4.252, 10.067], [0.201, 0.15, 7.086], [9.241, 6.435, 7.334], [7.943, 5.784, 8.026], [0.185, 2.257, 10.505], [3.154, 8.936, 8.934], [0.096, 8.859, 11.525], [2.564, 3.637, 9.22], [5.884, 4.93, 5.433], [6.249, 5.078, 22.135], [6.251, 8.579, 22.128], [8.776, 1.585, 22.329], [0.691, 8.553, 19.955], [8.773, 8.583, 22.326], [4.992, 1.578, 23.712], [6.04, 1.629, 20.042], [10.242, 5.081, 23.724], [3.522, 8.576, 22.319], [2.09, 1.633, 18.49], [10.069, 3.352, 20.327], [1.002, 1.592, 22.13], [8.58, 3.522, 16.261], [10.177, 10.343, 19.978], [4.994, 5.077, 23.717], [8.617, 3.409, 18.846], [3.444, 10.509, 18.752], [6.282, 3.331, 24.092], [10.05, 6.815, 20.22], [0.998, 5.079, 22.141], [10.242, 8.582, 23.713], [8.562, 6.76, 18.728], [0.709, 5.097, 20.075], [3.843, 3.324, 24.146], [2.162, 10.166, 20.338], [9.921, 1.932, 18.246], [1.034, 10.333, 24.075], [9.823, 8.381, 18.279], [2.41, 10.329, 22.608], [1.0, 8.578, 22.13], [3.526, 1.582, 22.321], [3.843, 10.327, 24.133], [2.124, 6.823, 20.466], [0.658, 1.606, 19.947], [5.976, 5.103, 20.054], [7.385, 6.872, 20.471], [9.092, 6.837, 24.145], [10.246, 1.583, 23.715], [6.253, 1.589, 22.133], [2.406, 3.329, 22.62], [3.91, 6.841, 16.747], [6.282, 10.33, 24.079], [4.871, 3.32, 20.347], [7.658, 6.831, 22.617], [3.412, 3.375, 18.882], [8.774, 5.082, 22.338], [2.038, 5.022, 18.525], [3.844, 6.832, 24.143], [5.998, 8.615, 20.045], [7.661, 10.333, 22.616], [2.121, 3.344, 20.483], [3.34, 3.496, 16.638], [0.442, 7.595, 16.651], [7.407, 3.349, 20.514], [4.991, 8.576, 23.707], [2.406, 6.826, 22.62], [9.095, 10.332, 24.144], [3.421, 6.758, 18.766], [1.033, 6.834, 24.091], [7.658, 3.333, 22.622], [4.618, 1.688, 18.452], [9.455, 4.037, 13.836], [1.808, 8.117, 18.218], [4.499, 8.645, 18.535], [4.863, 6.87, 20.253], [5.963, 4.646, 15.939], [7.353, 10.34, 20.342], [0.569, 2.042, 15.153], [9.094, 3.331, 24.151], [6.282, 6.83, 24.084], [1.034, 3.328, 24.094], [3.523, 5.078, 22.335], [5.445, 8.842, 16.534], [3.742, 10.235, 16.707], [9.072, 2.134, 14.602], [6.732, 10.554, 16.477], [2.201, 10.078, 12.804], [5.654, 2.135, 16.292], [8.942, 6.693, 16.56], [7.345, 5.08, 18.542], [0.796, 3.935, 16.6], [8.536, 10.41, 18.166], [9.909, 5.027, 18.398], [7.194, 1.975, 18.374], [7.912, 5.313, 15.211], [7.08, 8.294, 18.31], [0.618, 9.114, 15.555], [3.961, 5.219, 15.498], [4.564, 5.036, 18.592], [4.859, 10.417, 20.215], [2.118, 10.761, 14.978], [7.987, 4.985, 12.034]]}, "run_times": ["melt and quench of 2 cells with the learned potential PET-MAD, 64 runs (164 atoms): 2,328 to 7,603 s each on 4 vCPUs (AMD EPYC, Intel Xeon).", "r²SCAN relaxation, 128 runs (164 atoms): 131 to 1,027 s each on 16 vCPUs (AMD EPYC, Intel Xeon).", "HSE06 single point, 4 runs (164 atoms): 417 to 1,067 s each on 16 vCPUs (AMD EPYC, Intel Xeon)."]}